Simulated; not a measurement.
{"formula": "CaMg2SnCl8", "space_group": "P2/m", "property": "electric field gradients and quadrupole couplings", "method": {"name": "r²SCAN+rVV10", "program": "dft", "known_error": "In our tests on 74 crystals, 83 quadrupole couplings of various elements lay typically 10% from the measured ones, and within 25% four times in five, though small ones can be far off."}, "notes": ["The gradients are for atoms at rest. Vzz is the tensor's principal value of largest size. A coupling is the size of eQVzz/h, for the isotope's tabulated quadrupole moment Q (Stone, IAEA, INDC(NDS)-0833, 2021). A site's number counts its element's sites in the structure's order.", "Spin–orbit coupling is left out, which can move the gradients at and beside Sn. In our tests it moved some heavy elements' by next to nothing, and Bi's in Bi₂Se₃ by over half.", "The remaining notes are on the crystal's structure and ground state.", "The gap of a halide in r²SCAN+rVV10 is typically 25 to 35% too narrow, by our tests."], "caution": "Some of these results are doubtful; see the notes after them.", "structure": {"cell": {"a": 6.029, "b": 7.796, "c": 6.343, "beta": 90.34}, "sites": [["Ca", "1a", 0, 0, 0], ["Mg", "2l", 0.5, 0.2468, 0.5], ["Sn", "1b", 0, 0.5, 0], ["Cl", "2m", 0.2741, 0, 0.6515], ["Cl", "2n", 0.2786, 0.5, 0.6413], ["Cl", "4o", 0.2624, 0.2411, 0.1768]], "relaxed_in": "r²SCAN+rVV10", "starting_structure": "a calculated one from the Alexandria database"}, "values": {"sites": {"Ca": {"Vzz_1e21_V_per_m2": -1.15, "asymmetry": 0.4, "isotope": "43Ca", "quadrupole_coupling_size_MHz": 1.14, "highest_NQR_line_MHz": 0.24}, "Mg": {"Vzz_1e21_V_per_m2": 0.48, "asymmetry": 0.09, "isotope": "25Mg", "quadrupole_coupling_size_MHz": 2.29, "highest_NQR_line_MHz": 0.685}, "Sn": {"Vzz_1e21_V_per_m2": 1.54, "asymmetry": 0.15}, "Cl1": {"Vzz_1e21_V_per_m2": -7.87, "asymmetry": 0.13, "Vzz_axis": "at 85° to its shortest bond (to Mg)", "isotope": "35Cl", "quadrupole_coupling_size_MHz": 15.6, "highest_NQR_line_MHz": 7.8}, "Cl2": {"Vzz_1e21_V_per_m2": -8.52, "asymmetry": 0.12, "Vzz_axis": "at 82° to its shortest bond (to Mg)", "isotope": "35Cl", "quadrupole_coupling_size_MHz": 16.8, "highest_NQR_line_MHz": 8.43}, "Cl3": {"Vzz_1e21_V_per_m2": 7.46, "asymmetry": 0.84, "Vzz_axis": "at 18° to its shortest bond (to Mg)", "isotope": "35Cl", "quadrupole_coupling_size_MHz": 14.7, "highest_NQR_line_MHz": 8.19}}}, "ground_state": {"method": "r²SCAN+rVV10", "program": "dft", "energy_above_hull_meV_per_atom": 55, "magnetic_order": "none"}, "notes_on_the_results": {"notes": ["By Löwdin's projections, Cl1's p orbital along the axis of Vzz holds 1.95 electrons, and the two across it 1.87 each on average; Cl2's p orbital along the axis of Vzz holds 1.97 electrons, and the two across it 1.85 each on average; Cl3's p orbital along the axis of Vzz holds 1.79 electrons, and the two across it 1.89 each on average. These counts move charge from anions to cations, so they compare only between sites with like neighbours, and to about 0.03 electron. In our tests an imbalance of under 0.2 electron followed the gradient poorly.", "Where the asymmetry is near 1, Vzz's sign and axis say little."]}, "run_times": {"this_property": ["r²SCAN+rVV10 single point with electric field gradients (12 atoms, 120 k-points): 11 s on 16 vCPUs (Intel Xeon).", "r²SCAN+rVV10 single point (12 atoms, 120 k-points): 9 s on 16 vCPUs (Intel Xeon).", "Together these used 5.3 vCPU-minutes."]}}